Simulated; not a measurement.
{"formula": "C12H12O4", "space_group": "P2_1", "property": "Bader charges", "method": {"name": "r²SCAN+rVV10, with Bader's analysis of the density", "program": "our DFT code", "known_error": "In our tests on over 100 crystals, our DFT code's and VASP's mean charges of an element differed by 0.01 e in the median, and by about 0.3 e at most, in perchlorates, where our DFT code's match a calculation with all the electrons."}, "notes": ["Sites are numbered by element in the order of the structure's list, and are given only where an element's atoms differ by 0.05 e or more.", "A Bader charge is not an oxidation state: in a salt it's usually smaller, and in an alloy it also counts how the atoms share the space.", "Our own script averages the atoms' charges, and gives any maximum of the density on a bond between two like atoms of a non-metal or metalloid to those atoms.", "The remaining notes are on the crystal's structure and ground state.", "In a crystal of molecules, the gap in r²SCAN+rVV10 was typically 35 to 45% narrower than by G₀W₀ in our tests."], "values": {"mean_charges_e": {"C": 0.2, "H": 0.21, "O": -1.2}, "charges_of_unlike_sites_e": {"C1": -0.04, "C2": 0.98, "C3": -0.04, "C4": 0.57, "C5": -0.02, "C6": -0.04, "C7": -0.01, "C8": -0.01, "C9": 0.52, "C10": 0.5, "C11": -0.04, "C12": -0.02, "H1": 0.06, "H2": 0.07, "H3": 0.08, "H4": 0.64, "H5": 0.06, "H6": 0.08, "H7": 0.04, "H8": 0.63, "H9": 0.04, "H10": 0.63, "H11": 0.07, "H12": 0.06, "O1": -1.23, "O2": -1.22, "O3": -1.18, "O4": -1.18}, "mean_basin_volumes_Å3": {"C": 9.0, "H": 5.0, "O": 16.0}}, "structure": {"cell": {"a": 6.878, "b": 6.425, "c": 10.669, "beta": 99.62}, "sites": [["C", "2a", 0.0084, 0, 0.195], ["C", "2a", 0.0231, 0.4916, 0.6738], ["C", "2a", 0.0764, 0.004, 0.9268], ["C", "2a", 0.1149, 0.0192, 0.8031], ["C", "2a", 0.1516, 0.9913, 0.4316], ["C", "2a", 0.1876, 0.0367, 0.162], ["C", "2a", 0.2231, 0.0541, 0.0309], ["C", "2a", 0.3028, 0.0777, 0.7821], ["C", "2a", 0.3425, 0.9458, 0.3846], ["C", "2a", 0.3599, 0.075, 0.2676], ["C", "2a", 0.4077, 0.1224, 0.0073], ["C", "2a", 0.4461, 0.1305, 0.8838], ["H", "2a", 0.0685, 0.4532, 0.0586], ["H", "2a", 0.1242, 0.4842, 0.8754], ["H", "2a", 0.1237, 0.8823, 0.505], ["H", "2a", 0.1434, 0.4185, 0.2817], ["H", "2a", 0.1593, 0.1467, 0.4751], ["H", "2a", 0.332, 0.0837, 0.6856], ["H", "2a", 0.3478, 0.7809, 0.3581], ["H", "2a", 0.3746, 0.4818, 0.5498], ["H", "2a", 0.4088, 0.6768, 0.1327], ["H", "2a", 0.4404, 0.3257, 0.3764], ["H", "2a", 0.4986, 0.0324, 0.2378], ["H", "2a", 0.5216, 0.17, 0.0844], ["O", "2a", 0.0213, 0.4834, 0.3011], ["O", "2a", 0.1922, 0.4877, 0.6493], ["O", "2a", 0.3606, 0.294, 0.2933], ["O", "2a", 0.5021, 0.9922, 0.4845]], "relaxed_in": "r²SCAN+rVV10", "starting_structure": "a measured one from the Crystallography Open Database"}, "ground_state": {"method": "r²SCAN+rVV10", "program": "our DFT code", "energy_above_hull_meV_per_atom": 203, "magnetic_order": "none"}, "notes_on_the_results": {"notes": ["The remaining notes are on the crystal's structure and ground state.", "Its volume ends 6% smaller than in the measured structure from which it began. The calculation leaves out thermal and zero-point expansion."]}, "run_times": {"this_property": ["Our DFT code, r²SCAN+rVV10 single point with Bader charges (56 atoms, 90 k-points): 58 s on 16 vCPUs (Intel Xeon)."]}}